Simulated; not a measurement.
{"subject": "α-Ga₂O₃ with Ti on 3.12% of the Ga sites (1.3×10²¹ cm⁻³)", "series": ["Dopants on 3.12% of the Ga sites of α-Ga₂O₃ (1.3×10²¹ cm⁻³)", "Ti on Ga in α-Ga₂O₃"], "host": {"name": "α-Ga₂O₃", "space_group": "R-3c", "conventional_vectors_ang": {"a": [4.986, 0.0, 0.0], "b": [-2.493, 4.318, 0.0], "c": [0.0, 0.0, 13.444]}, "about": "Its lattice was relaxed beforehand in our DFT code, with r²SCAN.", "conduction_edge_at": "Γ", "valence_edge_at": "0.45 of the way from Γ to X"}, "cell": {"about": "One neutral dopant in a periodic cell with the undoped lattice, so the dopants form an ordered array, all of them substitutional, with no pairs, clusters or compensating defects. It doesn't show whether so much can be dissolved, or how much of it would be active in a real sample. In particular, one neutral dopant can't form a negative DX centre by taking another's electron.", "formula": "Ga31O48Ti", "nearest_dopants_apart_ang": 10.0, "vectors_ang": [[4.986, 8.635, 0.0], [4.986, -8.635, 0.0], [-4.986, -2.878, -8.962]]}, "structure": {"method": "r²SCAN in VASP 6.6.1 (our patched build), on a k-mesh of 3×3×3, through Γ, with our own optimiser. PBEsol first relaxed 6 starts with no symmetry in a cell of 80 atoms: the dopant on its site, with its neighbours moved out or in, with a bond broken in either of two ways, and shaken. r²SCAN then relaxed the lowest few there, each with the symmetry that it nearly had, and the best once more with no symmetry and a bond stretched. A form with less symmetry is taken only if it's lower by about 0.03 eV. In r²SCAN, a dopant whose valence differs from the replaced atom's began with a moment, and unless one is given lost it, or was lower without it. A hybrid's own relaxation, which wasn't run, might trap a carrier that this leaves free.", "site": "Ga site, beside 6 O", "point_group": "1", "keeps_the_site's_symmetry": false, "dopant's_move_ang": 0.04, "bonds_ang": ["O 1.930", "O 1.999", "O 2.016", "O 2.083", "O 2.084", "O 2.102"], "moment_bohr_magnetons": 0.93, "the_replaced_atom's_bonds_ang": ["O 1.927", "O 1.927", "O 1.927", "O 2.071", "O 2.071", "O 2.071"], "atoms_near_the_dopant_ang": ["Ti 0.000 0.000 0.000", "O 0.748 -1.552 -0.868", "O 0.988 1.508 -0.863", "O -1.808 0.163 -0.877", "O 1.519 0.041 1.425", "O -0.787 1.326 1.402", "O -0.790 -1.319 1.433", "Ga -0.024 0.013 2.840", "Ga -0.035 -2.881 0.589", "Ga 2.484 1.476 0.571", "Ga -2.530 1.467 0.563", "Ga 2.492 -1.417 -1.689", "O 3.225 0.153 -0.844", "O -1.531 -2.851 -0.836", "Ga -2.528 -1.420 -1.671", "Ga -0.026 2.910 -1.676", "O -1.761 2.774 -0.841", "O 1.718 -0.103 -3.087", "O -1.001 -1.418 -3.080", "O -0.777 1.592 -3.085", "Ga 2.476 -1.417 2.230", "Ga -0.021 -2.863 -2.266", "Ga -0.027 2.900 2.225", "Ga -2.528 -1.424 2.229", "Ga 2.469 1.476 -2.262", "Ga -2.520 1.452 -2.263", "O 1.709 -2.978 1.392", "O 1.707 3.031 1.398", "O -3.494 0.023 1.397", "Ga -0.023 0.022 -3.905", "O 0.960 -1.419 3.641", "O 0.729 1.588 3.635", "O -1.763 -0.109 3.641"], "other_forms": [{"energy_over_it_eV": 0.17, "site": "Ga site, beside 6 O", "point_group": "3", "keeps_the_site's_symmetry": true, "dopant's_move_ang": 0.02, "bonds_ang": ["O 1.978", "O 1.978", "O 1.978", "O 2.090", "O 2.090", "O 2.090"], "moment_bohr_magnetons": 0.93}], "notes": ["Another site or form lies close, and the other methods might prefer it."]}, "lattice_strain": {"method": "r²SCAN in VASP 6.6.1 (our patched build): the doped cell's stress, less the undoped cell's and corrected for the plane waves' cutoff and the forces left on its atoms, over the host's stiffness. This is the strain that would free the cell, to first order, averaged over the dopant's orientations. It includes the free carriers' own effect. The bands below are at the undoped lattice, and the gap's further change is the undoped host's under this strain, in r²SCAN.", "known_error": "Against measured lattices, for 17 dopants in Si, Ge, diamond, GaAs, GaSb and two oxides, the median error in the strain over the dopants' density was 0.25 Å³, or 9%, with every sign right, which passed our check. In those oxides, Nb's in SrTiO₃ was 1% too large, and Sn's in In₂O₃ 37% too small. It has no layered host. ", "mean_linear_strain_percent": 0.153, "by_axis_percent": {"across c": 0.139, "along c": 0.182}, "linear_strain_over_the_dopants'_density_ang3": 1.18, "gap's_further_change_eV": -0.051}, "bands": {"method": "Each method is a self-consistent run in VASP 6.6.1 (our patched build) on the structure above, with a Gaussian smearing of 0.08 eV and no spin–orbit coupling. Our own script unfolds its orbitals by projecting them on the host's Bloch states. A doped cell's band edge is where most of the weight of the host's edge state has gone, so the dopant's own states may lie in the gap beyond it. Where the dopant splits degenerate states, an edge or valley is the mean of those that fold onto one k-point of the cell. Changes are from the same cell with no dopant, and an edge's own shift is against the mean potential at the cores of the host's atoms beyond the dopant's neighbours. A share on an atom is that of the weight within all the atoms' spheres. Carriers count as free where over half of their orbital (or 35%, if that gives a whole number of them) lies on the host's few states nearest the edge, or nearly all on its nearest dozen, and the edge itself holds some. Two filled orbitals that share one such state evenly count as one. The plane waves reach 430 eV, with the PAW files Ga_d_GW, O_GW and Ti_sv. The undoped host's Fermi surface for that many carriers comes from fine k-meshes of its primitive cell, in the same method, at 0 K, and gives the rigid bands' values. The unfolded band's shift and slope at one pair of k-points then give the values with the dopant, and those with the same carriers in a uniform background in its place. Those points lie away from the array's Bragg planes, on HSE06's surface for the nearest of 0.5, 1, 2 or 3 carriers in the cell. An ordered array also slows an orbital just by mixing in the host's states that it folds nearby, as a random alloy wouldn't. So the slope is divided by that which the same mixture of up to 14 of the nearest would have in the rigid bands. The Fermi level and the edges keep the array's repulsion between those states, except among nearly level ones, whose mean is taken. The optical mass is ne²/ε₀ωp², with ωp unscreened, so a measured plasma edge lies lower by about √ε∞. It has no enhancement by phonons. None of these functionals has the carriers' dynamical screening, which narrows a real doped crystal's gap, and only the hybrid has part of their exchange. The array folds host states near the conduction edge onto each other, and the dopant's self-consistent potential mixes them. The scattering potential is the root-mean-square matrix element between those that first become nearly level, about 1.31 eV from the edge and 0.70 Å⁻¹ apart, times the cell's volume. Where a second band is nearly level at the same wavevector, the mean includes the element with it too, which may be zero by symmetry. In the Born approximation the rate of scattering between them goes as its square. It isn't a mobility, and says nothing of scattering between other states. It's left out where the dopant mixes them strongly with further levels. Levels are from the doped cell's valence edge, and their ranges are over the k-points that were run. The dopant's own are the states with over a quarter of their weight on it, within the energies that were looked at.", "known_error": "The masses missed our check against measured plasma energies: for 10 pairs of host and dopant, HSE06's median error was 32%, and the meta-GGAs' 19 to 34%. In HSE06, Mo in In₂O₃ got no mass, and counts as a miss. P in Ge was within 1%, Sn in In₂O₃ about 10% too light, C in GaAs 45% too heavy, and Nb in SrTiO₃ 65% too light. Two labs' masses for Al in ZnO themselves differ by a factor of 1.8. The rise of the absorption edge, or of the Fermi level over the valence edge, missed our check: for 10 donors in oxides and GaN, HSE06's was always above the measured one, by a median of 0.24 eV, or 82%, and the meta-GGAs' by 0.23 to 0.29 eV. It had the right order in 39 of the 41 pairs of one lab's samples that differ by over 0.05 eV. The gap's narrowing by carriers missed our check: for Si in β-Ga₂O₃ and Zn in GaAs, HSE06 gave only about 12% of that inferred from measurements, and the meta-GGAs about 5%. Which of a dopant's carriers are bound, and its own levels, weren't checked against measurements, and one dopant in a cell can't be a mixture of charge states. Mo on 6.25% of In₂O₃'s In sites has no free electrons here in HSE06, though measured Mo-doped films have 2 to 5×10²⁰ cm⁻³. In our tests on F in ZnO and Al in Si, a cutoff of 620 eV with finer grids moved the meta-GGAs' change of gap, Fermi level and mass by at most 1%. For Al in 54 atoms of Si, a finer k-mesh moved HSE06's by 3%, 1% and under 1%. The array's shape matters. For 147 dopants in two shapes of cell, scaled to one concentration, r²SCAN's change of gap differed by a median of 0.012 eV (28% of it), and for one in ten by over 0.04 eV, or more than its own size. Between two shapes of cell, for 120 donors and acceptors in r²SCAN, the dopant's effect on the Fermi level differed by a median of 0.006 eV (2% of its depth), and for one in ten by over 0.04 eV (9%). Its effect on the mass differed by under 4% of the mass for nine in ten. ", "HSE06, a screened hybrid": {"k_mesh": "2×2×2, shifted off Γ", "spin": "It was started with a moment, and the array's moments are all parallel. An edge's level is the two spins' mean.", "outcome": "It gives no free carriers.", "moment_bohr_magnetons": {"cell": 1.0, "in_the_dopant's_sphere": 0.88, "in_its_neighbours'": -0.01}, "undoped_gap_eV": 4.616, "gap_change_eV": 0.119, "conduction_edge": {"shift_eV": 0.104, "weight_kept_percent": 97, "on_the_dopant_percent": 0.3, "minority_spin_over_majority_eV": 0.005}, "valence_edge": {"shift_eV": -0.015, "weight_kept_percent": 97, "on_the_dopant_percent": 0.1, "minority_spin_over_majority_eV": 0.005}, "gap_between_the_cell's_filled_and_empty_bands_at_the_k_points_run_eV": 1.365, "conduction_band_at_the_level_that_one_electron_for_each_dopant_would_reach": {"slope_over_the_undoped_band's": 0.98, "with_only_the_seven_nearest_put_down_to_the_array": 0.97, "with_the_array's_own_slowing": 0.96, "weight_kept_percent": 96, "on_the_dopant_percent": 1.3, "mostly_in_its_shell": "d", "on_the_replaced_atom_when_undoped_percent": 1.6}, "scattering_potential_for_electrons_eV_ang3": 50.0, "impurity_bands_in_the_gap": [{"spin": "majority", "mean_eV": 3.36, "range_eV": [3.36, 3.37], "filled_percent": 100, "on_the_dopant_percent": 86, "on_its_neighbours_percent": 8, "can_hold_electrons": 1}], "dopant's_own_levels": [{"shell": "d", "lies": "in the gap", "spin": "majority", "mean_eV": 3.36, "range_eV": [3.36, 3.37], "filled_percent": 100, "on_the_dopant_percent": 86}, {"shell": "d", "lies": "in the conduction band", "spin": "majority", "mean_eV": 6.44, "range_eV": [6.38, 6.5], "filled_percent": 0, "on_the_dopant_percent": 81}, {"shell": "d", "lies": "in the conduction band", "spin": "minority", "mean_eV": 6.94, "range_eV": [6.84, 7.15], "filled_percent": 0, "on_the_dopant_percent": 70}, {"shell": "d", "lies": "in the conduction band", "spin": "minority", "mean_eV": 7.87, "range_eV": [7.73, 8.05], "filled_percent": 0, "on_the_dopant_percent": 47}, {"shell": "d", "lies": "in the conduction band", "spin": "majority", "mean_eV": 8.18, "range_eV": [8.12, 8.24], "filled_percent": 0, "on_the_dopant_percent": 34}], "energies_looked_at_eV": [-1.2, 8.2], "notes": ["The cell's own gap is narrower than that between these edges, since other states lie between them."]}, "r²SCAN, a meta-GGA": {"k_mesh": "3×3×3, through Γ", "spin": "It was started with a moment, and the array's moments are all parallel. An edge's level is the two spins' mean.", "outcome": "States that aren't host-like lie at the Fermi level and pin it, so each dopant gives about 0.03 free electrons to the host's conduction band, or 3.9×10¹⁹ cm⁻³. That is our estimate of what the band holds once it has one Fermi level with those states, whose own levels are held fixed. The run's coarse k-mesh counts 0.07. It's more sensitive still to the dopant's bonds, which are r²SCAN's in every method. ", "moment_bohr_magnetons": {"cell": 0.93, "in_the_dopant's_sphere": 0.81, "in_its_neighbours'": -0.01}, "undoped_gap_eV": 3.513, "gap_change_eV": 0.121, "conduction_edge": {"shift_eV": 0.1, "weight_kept_percent": 97, "on_the_dopant_percent": 0.4, "minority_spin_over_majority_eV": 0.006}, "valence_edge": {"shift_eV": -0.021, "weight_kept_percent": 97, "on_the_dopant_percent": 0.2, "minority_spin_over_majority_eV": 0.003}, "free_electrons": {"with_the_dopant": {"fermi_level_above_the_conduction_edge_eV": 0.158, "fermi_level_above_the_valence_edge_eV": 3.791}, "undoped_with_rigid_bands": {"fermi_level_above_the_conduction_edge_eV": 0.161, "optical_mass_in_electron_masses": 0.27, "optical_mass_by_axis": {"across c": 0.267, "along c": 0.276}, "unscreened_plasma_energy_eV": 0.445, "states_at_the_fermi_level_per_eV_cm3": 3.8e+20}, "rigid_bands'_change_with_spin_orbit_coupling": {"fermi_level's_depth_eV": 0.0, "optical_mass_percent": 0}}, "conduction_band_at_the_level_that_one_electron_for_each_dopant_would_reach": {"slope_over_the_undoped_band's": 0.94, "with_only_the_seven_nearest_put_down_to_the_array": 0.93, "with_the_array's_own_slowing": 0.92, "weight_kept_percent": 86, "on_the_dopant_percent": 6.8, "mostly_in_its_shell": "d", "on_the_replaced_atom_when_undoped_percent": 1.6}, "dopant's_own_levels": [{"shell": "d", "lies": "in the conduction band", "spin": "majority", "mean_eV": 3.78, "range_eV": [3.77, 3.78], "filled_percent": 93, "on_the_dopant_percent": 87}, {"shell": "d", "lies": "in the conduction band", "spin": "majority", "mean_eV": 4.69, "range_eV": [4.57, 4.77], "filled_percent": 0, "on_the_dopant_percent": 81}, {"shell": "d", "lies": "in the conduction band", "spin": "minority", "mean_eV": 5.22, "range_eV": [5.11, 5.33], "filled_percent": 0, "on_the_dopant_percent": 78}, {"shell": "d", "lies": "in the conduction band", "spin": "minority", "mean_eV": 6.2, "range_eV": [6.12, 6.24], "filled_percent": 0, "on_the_dopant_percent": 74}, {"shell": "d", "lies": "in the conduction band", "spin": "majority", "mean_eV": 6.71, "range_eV": [6.38, 7.13], "filled_percent": 0, "on_the_dopant_percent": 42}, {"shell": "d", "lies": "in the conduction band", "spin": "minority", "mean_eV": 7.07, "range_eV": [6.94, 7.17], "filled_percent": 0, "on_the_dopant_percent": 31}], "energies_looked_at_eV": [-1.2, 7.1], "notes": ["The sampled k-points lie too far beyond this Fermi surface to give a mass with the dopant."]}, "TASK, a meta-GGA made for band gaps": {"k_mesh": "3×3×3, through Γ", "spin": "It was started with a moment, and the array's moments are all parallel. An edge's level is the two spins' mean.", "outcome": "It gives no free carriers.", "moment_bohr_magnetons": {"cell": 1.0, "in_the_dopant's_sphere": 0.94, "in_its_neighbours'": -0.08}, "undoped_gap_eV": 4.579, "gap_change_eV": 0.119, "conduction_edge": {"shift_eV": 0.104, "weight_kept_percent": 97, "on_the_dopant_percent": 0.3, "minority_spin_over_majority_eV": 0.015}, "valence_edge": {"shift_eV": -0.015, "weight_kept_percent": 97, "on_the_dopant_percent": 0.2, "minority_spin_over_majority_eV": -0.001}, "gap_between_the_cell's_filled_and_empty_bands_at_the_k_points_run_eV": 0.35, "conduction_band_at_the_level_that_one_electron_for_each_dopant_would_reach": {"slope_over_the_undoped_band's": 0.97, "with_only_the_seven_nearest_put_down_to_the_array": 0.97, "with_the_array's_own_slowing": 0.96, "weight_kept_percent": 95, "on_the_dopant_percent": 2.1, "mostly_in_its_shell": "d", "on_the_replaced_atom_when_undoped_percent": 1.7}, "scattering_potential_for_electrons_eV_ang3": 49.0, "impurity_bands_in_the_gap": [{"spin": "majority", "mean_eV": 4.34, "range_eV": [4.33, 4.34], "filled_percent": 100, "on_the_dopant_percent": 88, "on_its_neighbours_percent": 6, "can_hold_electrons": 1}], "dopant's_own_levels": [{"shell": "d", "lies": "in the gap", "spin": "majority", "mean_eV": 4.34, "range_eV": [4.33, 4.34], "filled_percent": 100, "on_the_dopant_percent": 88}, {"shell": "d", "lies": "in the conduction band", "spin": "majority", "mean_eV": 5.25, "range_eV": [5.17, 5.39], "filled_percent": 0, "on_the_dopant_percent": 86}, {"shell": "d", "lies": "in the conduction band", "spin": "minority", "mean_eV": 6.22, "range_eV": [6.11, 6.33], "filled_percent": 0, "on_the_dopant_percent": 80}, {"shell": "d", "lies": "in the conduction band", "spin": "minority", "mean_eV": 7.16, "range_eV": [7.09, 7.2], "filled_percent": 0, "on_the_dopant_percent": 76}, {"shell": "d", "lies": "in the conduction band", "spin": "majority", "mean_eV": 7.39, "range_eV": [7.04, 7.82], "filled_percent": 0, "on_the_dopant_percent": 53}, {"shell": "d", "lies": "in the conduction band", "spin": "minority", "mean_eV": 7.97, "range_eV": [7.73, 8.17], "filled_percent": 0, "on_the_dopant_percent": 41}], "energies_looked_at_eV": [-1.2, 8.2], "notes": ["The cell's own gap is narrower than that between these edges, since other states lie between them."]}, "LAK, a meta-GGA made for gaps and bonding": {"k_mesh": "3×3×3, through Γ", "spin": "It was started with a moment, and the array's moments are all parallel. An edge's level is the two spins' mean.", "outcome": "It gives no free carriers.", "moment_bohr_magnetons": {"cell": 0.96, "in_the_dopant's_sphere": 0.84, "in_its_neighbours'": -0.01}, "undoped_gap_eV": 3.834, "gap_change_eV": 0.12, "conduction_edge": {"shift_eV": 0.102, "weight_kept_percent": 97, "on_the_dopant_percent": 0.6, "minority_spin_over_majority_eV": 0.006}, "valence_edge": {"shift_eV": -0.018, "weight_kept_percent": 97, "on_the_dopant_percent": 0.1, "minority_spin_over_majority_eV": 0.003}, "gap_between_the_cell's_filled_and_empty_bands_at_the_k_points_run_eV": 0.078, "conduction_band_at_the_level_that_one_electron_for_each_dopant_would_reach": {"slope_over_the_undoped_band's": 0.96, "with_only_the_seven_nearest_put_down_to_the_array": 0.95, "with_the_array's_own_slowing": 0.94, "weight_kept_percent": 90, "on_the_dopant_percent": 4.5, "mostly_in_its_shell": "d", "on_the_replaced_atom_when_undoped_percent": 1.7}, "impurity_bands_in_the_gap": [{"spin": "majority", "mean_eV": 3.87, "range_eV": [3.86, 3.87], "filled_percent": 96, "on_the_dopant_percent": 88, "on_its_neighbours_percent": 6, "can_hold_electrons": 1}], "dopant's_own_levels": [{"shell": "d", "lies": "in the gap", "spin": "majority", "mean_eV": 3.87, "range_eV": [3.86, 3.87], "filled_percent": 96, "on_the_dopant_percent": 88}, {"shell": "d", "lies": "in the conduction band", "spin": "majority", "mean_eV": 4.96, "range_eV": [4.86, 5.04], "filled_percent": 0, "on_the_dopant_percent": 81}, {"shell": "d", "lies": "in the conduction band", "spin": "minority", "mean_eV": 5.55, "range_eV": [5.43, 5.65], "filled_percent": 0, "on_the_dopant_percent": 79}, {"shell": "d", "lies": "in the conduction band", "spin": "minority", "mean_eV": 6.51, "range_eV": [6.44, 6.56], "filled_percent": 0, "on_the_dopant_percent": 75}, {"shell": "d", "lies": "in the conduction band", "spin": "majority", "mean_eV": 7.0, "range_eV": [6.68, 7.49], "filled_percent": 0, "on_the_dopant_percent": 43}, {"shell": "d", "lies": "in the conduction band", "spin": "minority", "mean_eV": 7.4, "range_eV": [7.27, 7.53], "filled_percent": 0, "on_the_dopant_percent": 35}], "energies_looked_at_eV": [-1.2, 7.5], "notes": ["The cell's own gap is narrower than that between these edges, since other states lie between them."]}, "agreement": "The methods disagree on the number of free carriers. At the undoped lattice the gap widens in HSE06, r²SCAN, TASK and LAK."}, "run_times": ["PBEsol relaxation of a doped cell in VASP, 6 runs (80 atoms): 283 to 1,175 s each on 16 vCPUs (AMD EPYC, Intel Xeon).", "r²SCAN relaxation of a doped cell in VASP, 6 runs (80 atoms): 2,999 to 9,640 s each on 32 vCPUs (AMD EPYC, Intel Xeon).", "r²SCAN bands of the doped cell in VASP (80 atoms): 2,605 s on 32 vCPUs (AMD EPYC).", "r²SCAN bands of the undoped cell in VASP (80 atoms): 609 s on 32 vCPUs (AMD EPYC).", "TASK bands of the doped cell in VASP (80 atoms): 6,094 s on 32 vCPUs (Intel Xeon).", "TASK bands of the undoped cell in VASP (80 atoms): 518 s on 32 vCPUs (AMD EPYC).", "LAK bands of the doped cell in VASP (80 atoms): 2,632 s on 32 vCPUs (AMD EPYC).", "LAK bands of the undoped cell in VASP (80 atoms): 775 s on 32 vCPUs (Intel Xeon).", "HSE06 bands of the doped cell in VASP (80 atoms): 20,907 s on 32 vCPUs (AMD EPYC).", "HSE06 bands of the undoped cell in VASP (80 atoms): 6,828 s on 32 vCPUs (AMD EPYC).", "r²SCAN stress of the doped cell in VASP (80 atoms): 3,936 s on 32 vCPUs (AMD EPYC).", "r²SCAN stress of the undoped cell in VASP (80 atoms): 972 s on 16 vCPUs (AMD EPYC)."]}